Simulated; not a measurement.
{"material": "amorphous Al₀.₉Ga₀.₁O₁.₅ on InGaP₂", "family": "amorphous insulators on silicon, germanium and other cubic channels", "design": {"channel": "InGaP2", "host": "Al", "guest": "Ga", "share": 0.1, "nitrogen": 0}, "what": "one cell of amorphous Al₀.₉Ga₀.₁O₁.₅", "formula": "Al45Ga5O75", "method": "Quenched from the melt with the learned potential PET-MAD, which also gave the vibrations, and relaxed with its cell in r²SCAN (our DFT code). The gap with vibrations is from one snapshot, so its difference from the gap at rest is noisy. A gap is at Γ. It passes over one filled level for every 20 anions, and up to as many empty ones that are spread over fewer than ten atoms. Our DFT code is version 0.2.0, and VASP is version 6.6.1, in our patched build r10. PET-MAD gives forces in two ways, as the gradient of its energy and by a quicker direct prediction, which needn't agree with it. This cell was quenched with the gradient, and the glasses in the method's own check against measurements with the direct forces. The optical permittivity is from r²SCAN in VASP.", "check_against_measurements": {"summary": "This method failed its check, against internal photoemission from one group on 12 channels and photoemission from seven groups on silicon. Between channels, a change in the insulator's conduction edge over the channel's valence edge was 0.68 eV off (root mean square), where 0.5 was allowed and predicting no change gives 0.70. A change of insulator was 0.69 eV off for electrons, against 0.64, and 0.87 for holes, against 0.92. Without silica, both were about twice as far off as predicting no change. Against internal photoemission, the conduction edges of insulators other than silica lay 0.5 eV too low on silicon, on average, and 0.5 eV too high on germanium. Barriers for holes were 0.7 eV too high on average, and Al₂O₃'s and HfO₂'s on silicon 0.9 to 2.3 eV too high. Nine of the alloy channels weren't compared, SiGe among them. The channel's gap, which the barrier for electrons subtracts, is unchecked, as are the density, the permittivity and the bonds.", "properties": {}}, "caveats": ["By our own rule, a cell is partly crystallised if its cations' strongest Bragg peak is over half a perfect crystal's. Glassy ones have 0.15 to 0.4 of it, and some lie between.", "The hybrid's gaps of these glasses can miss those of real films by about 2 eV either way. Silica's is 9.9 eV against a measured 8.9 (Afanas'ev and Stesmans, 2000)."], "quench_ps": 13.8, "partly_crystallised": false, "density_g_cm3": 3.36, "optical_permittivity_zz": 2.83, "gap_ev": {"r2scan": 4.064, "hse06": 5.18, "dielectric_dependent_pbe0": 6.987, "dielectric_dependent_pbe0_with_vibrations": 6.809}, "cations": {"Al": {"anions_around": 4.556, "median_bond_angstrom": 1.813}, "Ga": {"anions_around": 4.8, "median_bond_angstrom": 1.931}}, "largest_force_left_ev_angstrom": 0.036, "structure_from_learned_potential": {"lattice_angstrom": [[11.107, 0.0, 0.0], [0.0, 11.107, 0.0], [0.0, 0.0, 11.107]], "sites_fractional": [["O", 0.6369, 0.435, 0.9349], ["O", 0.1029, 0.7795, 0.3283], ["O", 0.1846, 0.376, 0.2462], ["O", 0.6932, 0.8375, 0.7449], ["Al", 0.2556, 0.6144, 0.5825], ["O", 0.0309, 0.559, 0.1937], ["Al", 0.5949, 0.5947, 0.9516], ["O", 0.5152, 0.197, 0.4161], ["Al", 0.8699, 0.5721, 0.1858], ["O", 0.4628, 0.8436, 0.6472], ["O", 0.5754, 0.6321, 0.7799], ["O", 0.9103, 0.9318, 0.2784], ["Al", 0.7773, 0.7902, 0.8697], ["O", 0.9765, 0.4942, 0.8548], ["Al", 0.4362, 0.0427, 0.403], ["O", 0.4641, 0.0822, 0.2441], ["Al", 0.2933, 0.0955, 0.6673], ["Al", 0.9129, 0.0148, 0.8533], ["Al", 0.4982, 0.5454, 0.4425], ["Al", 0.0882, 0.4327, 0.5606], ["Al", 0.3759, 0.8043, 0.5254], ["Ga", 0.0919, 0.4148, 0.924], ["Al", 0.9015, 0.0045, 0.5777], ["Al", 0.0939, 0.8516, 0.6583], ["O", 0.2787, 0.6691, 0.1556], ["Al", 0.1828, 0.1855, 0.466], ["Al", 0.6631, 0.8066, 0.1348], ["O", 0.7867, 0.3213, 0.4885], ["Al", 0.8616, 0.557, 0.4806], ["O", 0.1017, 0.3023, 0.0428], ["O", 0.0384, 0.0485, 0.1204], ["Al", 0.5009, 0.0379, 0.8458], ["O", 0.4176, 0.4158, 0.8334], ["O", 0.9647, 0.945, 0.7159], ["Ga", 0.1486, 0.9138, 0.0688], ["O", 0.9785, 0.5518, 0.5869], ["Al", 0.6926, 0.6766, 0.6795], ["Al", 0.4545, 0.7415, 0.7766], ["O", 0.6729, 0.8533, 0.2979], ["O", 0.2183, 0.9409, 0.7018], ["O", 0.575, 0.534, 0.1102], ["O", 0.6419, 0.3551, 0.2718], ["Al", 0.9614, 0.5974, 0.7433], ["Al", 0.6746, 0.3922, 0.5767], ["O", 0.1459, 0.0577, 0.3653], ["O", 0.6593, 0.3115, 0.7086], ["O", 0.3104, 0.9121, 0.115], ["O", 0.5051, 0.7583, 0.1509], ["O", 0.7369, 0.9486, 0.0949], ["O", 0.8265, 0.6679, 0.7717], ["O", 0.4003, 0.6446, 0.514], ["Al", 0.2999, 0.3647, 0.7421], ["Al", 0.9088, 0.2411, 0.5505], ["O", 0.5927, 0.0408, 0.7074], ["O", 0.5231, 0.4144, 0.5273], ["O", 0.0775, 0.7114, 0.7478], ["O", 0.7191, 0.1268, 0.3158], ["O", 0.9353, 0.2491, 0.2539], ["O", 0.7743, 0.9369, 0.5158], ["Ga", 0.0218, 0.3935, 0.2821], ["O", 0.5177, 0.0275, 0.0109], ["Al", 0.6641, 0.3942, 0.1023], ["Al", 0.6707, 0.0854, 0.0216], ["Al", 0.1274, 0.6867, 0.1958], ["O", 0.7339, 0.5402, 0.5781], ["Al", 0.1105, 0.1412, 0.0041], ["O", 0.1792, 0.3026, 0.8236], ["O", 0.3762, 0.2529, 0.6636], ["Al", 0.5615, 0.3401, 0.8368], ["O", 0.5606, 0.9708, 0.4679], ["O", 0.8191, 0.725, 0.1645], ["O", 0.6785, 0.7311, 0.9807], ["O", 0.3633, 0.3936, 0.0755], ["O", 0.044, 0.7952, 0.1066], ["O", 0.9394, 0.1127, 0.462], ["O", 0.5744, 0.188, 0.87], ["Ga", 0.7871, 0.291, 0.3194], ["O", 0.7694, 0.0822, 0.8875], ["Al", 0.6169, 0.9074, 0.6139], ["Al", 0.3619, 0.4968, 0.9634], ["Al", 0.2798, 0.932, 0.8507], ["Al", 0.2695, 0.4444, 0.3584], ["O", 0.5986, 0.621, 0.3461], ["O", 0.6447, 0.2207, 0.1041], ["O", 0.4058, 0.5101, 0.3158], ["Al", 0.366, 0.7653, 0.0564], ["Al", 0.2012, 0.6705, 0.843], ["O", 0.2352, 0.7903, 0.9369], ["Al", 0.9549, 0.8191, 0.3819], ["O", 0.8375, 0.1383, 0.6618], ["O", 0.059, 0.3172, 0.4475], ["Al", 0.6979, 0.9867, 0.3836], ["O", 0.2108, 0.534, 0.9246], ["O", 0.8934, 0.878, 0.9408], ["O", 0.4339, 0.8714, 0.8712], ["Al", 0.4916, 0.6101, 0.2166], ["Al", 0.8919, 0.8717, 0.1147], ["O", 0.213, 0.7737, 0.5471], ["Al", 0.6897, 0.7384, 0.4014], ["O", 0.1794, 0.5339, 0.4532], ["O", 0.2695, 0.154, 0.0882], ["Al", 0.6986, 0.153, 0.7544], ["O", 0.1473, 0.1585, 0.6267], ["O", 0.3521, 0.0757, 0.8129], ["Ga", 0.9908, 0.0854, 0.2894], ["O", 0.8495, 0.705, 0.4191], ["Al", 0.5816, 0.2, 0.2642], ["O", 0.327, 0.0973, 0.5099], ["O", 0.3156, 0.6675, 0.7336], ["O", 0.4312, 0.6404, 0.9556], ["Al", 0.3916, 0.0488, 0.1088], ["O", 0.1627, 0.0049, 0.9331], ["O", 0.8806, 0.4816, 0.3415], ["Al", 0.4286, 0.2753, 0.5157], ["Al", 0.2457, 0.3071, 0.1176], ["O", 0.0039, 0.1479, 0.8722], ["O", 0.6395, 0.7484, 0.5472], ["O", 0.2149, 0.4704, 0.6576], ["Al", 0.0649, 0.2234, 0.7469], ["O", 0.2923, 0.3117, 0.4427], ["O", 0.0252, 0.8921, 0.5098], ["O", 0.341, 0.8977, 0.4012], ["O", 0.8109, 0.4505, 0.1145], ["O", 0.9902, 0.3293, 0.6574], ["Al", 0.1793, 0.8945, 0.4142]]}, "structure_after_r2scan": {"lattice_angstrom": [[11.143, 0.02, 0.175], [0.02, 10.908, 0.162], [0.175, 0.162, 11.238]], "sites_fractional": [["O", 0.6363, 0.435, 0.9343], ["O", 0.1048, 0.7821, 0.329], ["O", 0.1867, 0.3767, 0.2477], ["O", 0.6973, 0.8395, 0.7401], ["Al", 0.257, 0.6171, 0.5835], ["O", 0.0273, 0.5589, 0.1988], ["Al", 0.5953, 0.5971, 0.9515], ["O", 0.5086, 0.1995, 0.4058], ["Al", 0.8661, 0.5698, 0.1866], ["O", 0.4629, 0.8454, 0.6479], ["O", 0.5755, 0.633, 0.7813], ["O", 0.9066, 0.9339, 0.2827], ["Al", 0.7786, 0.7909, 0.8654], ["O", 0.9756, 0.4889, 0.8521], ["Al", 0.4372, 0.0433, 0.3988], ["O", 0.4675, 0.0794, 0.2402], ["Al", 0.293, 0.0935, 0.668], ["Al", 0.9125, 0.0152, 0.853], ["Al", 0.4976, 0.5442, 0.4423], ["Al", 0.0906, 0.4353, 0.5593], ["Al", 0.3847, 0.8085, 0.5241], ["Ga", 0.0902, 0.4131, 0.9245], ["Al", 0.8989, 0.0034, 0.5796], ["Al", 0.0943, 0.8538, 0.6587], ["O", 0.2713, 0.6652, 0.1546], ["Al", 0.1831, 0.1829, 0.4675], ["Al", 0.6607, 0.8084, 0.1335], ["O", 0.7844, 0.3187, 0.4901], ["Al", 0.8617, 0.5557, 0.4804], ["O", 0.1044, 0.3029, 0.0467], ["O", 0.0405, 0.0526, 0.126], ["Al", 0.4985, 0.0343, 0.846], ["O", 0.4156, 0.4119, 0.8331], ["O", 0.965, 0.9465, 0.7167], ["Ga", 0.1481, 0.9176, 0.077], ["O", 0.978, 0.5544, 0.5835], ["Al", 0.694, 0.6775, 0.679], ["Al", 0.4518, 0.74, 0.7767], ["O", 0.6696, 0.8543, 0.2979], ["O", 0.2165, 0.9399, 0.708], ["O", 0.5846, 0.5362, 0.1094], ["O", 0.6445, 0.3565, 0.2657], ["Al", 0.9605, 0.594, 0.7397], ["Al", 0.6727, 0.3914, 0.5777], ["O", 0.1489, 0.0572, 0.3668], ["O", 0.6588, 0.3135, 0.7119], ["O", 0.3094, 0.9087, 0.1134], ["O", 0.5033, 0.7568, 0.1512], ["O", 0.7374, 0.9522, 0.095], ["O", 0.8259, 0.6655, 0.7698], ["O", 0.4029, 0.6455, 0.515], ["Al", 0.3008, 0.3628, 0.7423], ["Al", 0.9119, 0.2441, 0.5496], ["O", 0.5915, 0.0433, 0.7068], ["O", 0.5243, 0.4102, 0.5255], ["O", 0.0776, 0.7083, 0.7451], ["O", 0.7198, 0.1298, 0.3146], ["O", 0.9369, 0.2517, 0.2578], ["O", 0.7719, 0.9421, 0.5165], ["Ga", 0.0226, 0.3951, 0.2842], ["O", 0.5175, 0.0197, 0.0102], ["Al", 0.6707, 0.394, 0.0983], ["Al", 0.6666, 0.0867, 0.016], ["Al", 0.1236, 0.6874, 0.1986], ["O", 0.7345, 0.5396, 0.58], ["Al", 0.1096, 0.1439, 0.0037], ["O", 0.1777, 0.2987, 0.8245], ["O", 0.3745, 0.2521, 0.6599], ["Al", 0.5619, 0.3406, 0.8404], ["O", 0.5598, 0.9726, 0.4679], ["O", 0.8128, 0.7239, 0.1634], ["O", 0.6768, 0.7354, 0.978], ["O", 0.3665, 0.3927, 0.0768], ["O", 0.0396, 0.7978, 0.1113], ["O", 0.9445, 0.1135, 0.4648], ["O", 0.5738, 0.1847, 0.8732], ["Ga", 0.7863, 0.2959, 0.3218], ["O", 0.7677, 0.0802, 0.884], ["Al", 0.618, 0.9108, 0.6123], ["Al", 0.3597, 0.4943, 0.9611], ["Al", 0.277, 0.931, 0.8539], ["Al", 0.2689, 0.4482, 0.3555], ["O", 0.6034, 0.6175, 0.3466], ["O", 0.6432, 0.2214, 0.0996], ["O", 0.409, 0.5117, 0.3175], ["Al", 0.3637, 0.7604, 0.057], ["Al", 0.1978, 0.6712, 0.8422], ["O", 0.2323, 0.7871, 0.9372], ["Al", 0.9572, 0.8217, 0.386], ["O", 0.8371, 0.1387, 0.6615], ["O", 0.0555, 0.3233, 0.4483], ["Al", 0.6999, 0.9864, 0.3821], ["O", 0.2095, 0.5314, 0.9239], ["O", 0.8927, 0.8751, 0.9401], ["O", 0.4317, 0.8693, 0.871], ["Al", 0.5026, 0.6061, 0.2183], ["Al", 0.8879, 0.8719, 0.1157], ["O", 0.218, 0.7804, 0.547], ["Al", 0.6904, 0.7365, 0.401], ["O", 0.1835, 0.5394, 0.4537], ["O", 0.2723, 0.1521, 0.0897], ["Al", 0.6984, 0.1522, 0.7535], ["O", 0.1477, 0.1596, 0.6279], ["O", 0.3513, 0.0757, 0.8116], ["Ga", 0.9917, 0.0866, 0.2931], ["O", 0.8499, 0.7063, 0.4176], ["Al", 0.5838, 0.2007, 0.2584], ["O", 0.3275, 0.0941, 0.5109], ["O", 0.3152, 0.666, 0.7341], ["O", 0.4315, 0.6381, 0.9574], ["Al", 0.3935, 0.0461, 0.1104], ["O", 0.1629, 0.007, 0.9378], ["O", 0.8718, 0.4811, 0.3414], ["Al", 0.4255, 0.273, 0.5115], ["Al", 0.2468, 0.3058, 0.1204], ["O", 0.0014, 0.1489, 0.8754], ["O", 0.6402, 0.7489, 0.5467], ["O", 0.2149, 0.4694, 0.6564], ["Al", 0.0638, 0.2243, 0.7475], ["O", 0.289, 0.3133, 0.4436], ["O", 0.0222, 0.8873, 0.5137], ["O", 0.347, 0.8974, 0.3962], ["O", 0.8175, 0.4487, 0.11], ["O", 0.9899, 0.3301, 0.6568], ["Al", 0.1855, 0.8912, 0.4132]]}, "run_times": ["r²SCAN and HSE06 on the channel's crystal in our DFT code (8 atoms): 85 s on 16 vCPUs (Intel Xeon).", "melt and quench of the insulator on the channel with PET-MAD, 10 runs (255 atoms): 590 to 1,757 s each on 16 vCPUs (AMD EPYC, Intel Xeon).", "r²SCAN relaxation of the stack in our DFT code, 10 runs (255 atoms): 200 to 694 s each on 16 vCPUs (AMD EPYC, Intel Xeon).", "melt, quench and vibrations of the glass with PET-MAD, on its energy's gradient, 6 runs (125 atoms): 6,760 to 6,919 s each on 4 vCPUs (AMD EPYC).", "r²SCAN relaxation of the glass in our DFT code, 6 runs (125 atoms): 109 to 301 s each on 16 vCPUs (AMD EPYC).", "levels of the glass in our DFT code, once with HSE06 and twice with dielectric-dependent PBE0, 6 runs (125 atoms): 171 to 451 s each on 16 vCPUs (AMD EPYC, Intel Xeon)."]}